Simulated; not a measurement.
{"formula": "BaSrSiSe4", "space_group": "P2_1/m", "property": "band gap", "method": {"name": "HSE06, without phonons or spin–orbit coupling, but for the values that name the coupling", "program": "dft", "known_error": "In our tests on 150 semiconductors to which it gave 1 to 4 eV, HSE06 missed the measured gap by 0.3 eV on average, and was up to about 1 eV too narrow in ionic ones."}, "notes": ["In our tests on 16 gaps under 4 eV, HSE06 with the coupling was 0.2 eV narrower than measured on average, and it can be 1 eV narrower in an ionic crystal."], "structure": {"cell": {"a": 6.883, "b": 6.969, "c": 8.866, "beta": 108.6}, "sites": [["Ba", "2e", 0.2097, 0.25, 0.0447], ["Sr", "2e", 0.2775, 0.25, 0.5715], ["Si", "2e", 0.789, 0.25, 0.2159], ["Se", "2e", 0.5838, 0.25, 0.3724], ["Se", "2e", 0.6375, 0.25, 0.9456], ["Se", "4f", -0.0025, 0.0045, 0.7187]], "relaxed_in": "r²SCAN+rVV10", "starting_structure": "a calculated one, made by putting other elements into a structure from the Materials Project or the Crystallography Open Database and relaxing it with the learned potential PET-OMat"}, "values": {"band_gap_eV": 3.08, "gap_type": "direct", "valence_top_at": "Γ", "conduction_bottom_at": "Γ", "least_direct_gap_eV": 3.08, "band_gap_with_spin_orbit_eV": 3.02}, "ground_state": {"method": "r²SCAN+rVV10", "program": "dft", "energy_above_hull_meV_per_atom": 29, "band_gap_eV": 2.6, "magnetic_order": "none"}, "notes_on_the_results": {"notes": ["The gap with spin–orbit coupling is HSE06's, less the 0.06 eV that the coupling takes from the gap in r²SCAN on this structure.", "The remaining notes are on the crystal's structure and ground state.", "The crystal lies 29 meV per atom above another structure of this formula, one from Alexandria in space group P2_1/m too but with its atoms arranged differently."]}, "run_times": {"this_property": ["HSE06 single point with band energies (14 atoms, 24 k-points, bands at 5 k-points): 25 s on 16 vCPUs (Intel Xeon).", "r²SCAN single point, 2 runs (14 atoms): 14 s (24 k-points) and 16 s (96 k-points) on 4 vCPUs (AMD EPYC).", "r²SCAN single point with band energies (14 atoms, 24 k-points, bands at 75 k-points): 11 s on 16 vCPUs (AMD EPYC).", "r²SCAN single point with band energies (14 atoms, 24 k-points, bands at 28 k-points): 14 s on 4 vCPUs (AMD EPYC).", "r²SCAN+SOC single point with band energies (14 atoms, 24 k-points, with a search for the band edges over many further k-points): 20 s on 16 vCPUs (AMD EPYC).", "Together these used 18 vCPU-minutes.", "Of these, the runs added for a study of the band edges with spin–orbit coupling (methods run: r²SCAN, r²SCAN+SOC) used 11 vCPU-minutes.", "A calculation may also rest on runs that weren't added for it."]}}